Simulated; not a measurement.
{"formula": "MnAl2Te4", "space_group": "P-42m", "property": "band gap", "method": {"name": "HSE06, without phonons or spin–orbit coupling, but for the values that name the coupling", "program": "dft", "known_error": "In our tests on eight chalcogenides of divalent manganese, HSE06 missed the measured gap by 0.3 eV on average, and was about 1 eV too narrow in the one oxide."}, "notes": ["Whether the gap is direct is judged in the zone of the magnetic cell, which is twice as large as the crystal's primitive cell and folds its bands.", "That is with the moments along c, and is only an estimate, since a magnet's band edges may be other states in the two methods.", "The remaining notes are on the crystal's structure and ground state.", "r²SCAN+rVV10 can choose the wrong magnetic order, or give one to a crystal that really has none."], "caution": "The crystal's structure or ground state is in some doubt; see the notes after the results.", "values": {"band_gap_eV": 1.87, "gap_type": "indirect", "least_direct_gap_eV": 1.93, "band_gap_with_spin_orbit_eV": 1.78}, "structure": {"cell": {"a": 5.929, "c": 6.23}, "sites": [["Mn", "1a", 0, 0, 0], ["Al", "2f", 0.5, 0, 0.5], ["Te", "4n", 0.2685, 0.2685, 0.2437]], "relaxed_in": "r²SCAN+rVV10", "starting_structure": "a calculated one from the Alexandria database"}, "ground_state": {"method": "r²SCAN+rVV10", "program": "dft", "energy_above_hull_meV_per_atom": 10, "band_gap_eV": 1.28, "band_gap_with_spin_orbit_eV": 1.2, "magnetic_order": "antiferromagnetic"}, "notes_on_the_results": {"notes": ["The gap with spin–orbit coupling is HSE06's, less the 0.09 eV that the coupling takes from the gap in r²SCAN+rVV10 on this structure.", "The remaining notes are on the crystal's structure and ground state.", "The crystal lies 10 meV per atom above another structure of this formula, one built by analogy with a form of MnIn₂Te₄, in space group I-4."]}, "run_times": {"this_property": ["HSE06 single point with band energies (14 atoms, 16 k-points, bands at 1 k-point, spin-polarised): 26 s on 16 vCPUs (AMD EPYC)."]}}